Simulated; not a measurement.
{"formula": "C19H14FeNO3Re", "space_group": "P-1", "property": "orbital make-up of the electronic states", "method": {"name": "r²SCAN+rVV10, with Löwdin's projections of the states", "program": "our DFT code", "known_error": "In our tests on 61 crystals, our DFT code and VASP agreed within 0.05 eV on a centre and 1 point on a share nine times in ten, but another choice of orbitals often changes a share by 10 to 60% of itself, and typically moves a centre by 0.1 eV, or by 0.3 for an early metal's d and 0.7 for a metal's p."}, "notes": ["Our DFT code projects the states on free atoms' orbitals, made orthogonal by Löwdin's method, and our own script averages over energy, so counts and shares are approximate.", "A shell's centre is the mean energy of the middle 80% of its filled states, over all its element's atoms, and its marks are the means around their 10% and 90% points. Its count includes its share of the bonds, so a formally empty shell has one too.", "What a shell has below the lowest energy that is counted, as in the 2s bands of N, O and F, is left out, so its count can be short.", "Energies are from the valence-band top, and states are counted down to −12 eV. A shell may have gaps between its marks, so its centre is a mean and needn't be a level. Weight in a distant band can pull a mark far out, and the centre too.", "The shares of the highest filled and the lowest empty state are means over any states that are degenerate with them. Those within 0.3 eV can differ, since a flatter band nearby can outweigh that state.", "The rest of the states lies in shells that aren't named, such as most elements' outer s, or in no orbital, as between the atoms. Most metals' empty p shells aren't projected on, so their neighbours' counts and shares take in part of that weight.", "These states are calculated without spin–orbit coupling, which would split Re 5d."], "caution": "The crystal's structure or ground state is in some doubt; see the notes after the results.", "structure": {"cell": {"a": 7.686, "b": 9.836, "c": 11.281, "alpha": 98.7, "beta": 104.98, "gamma": 98.35}, "sites": [["N", "2i", 0.2043, 0.4172, 0.4961], ["H", "2i", 0.0283, 0.7009, 0.4789], ["H", "2i", 0.0855, 0.7727, 0.9823], ["H", "2i", 0.1093, 0.3513, 0.7235], ["H", "2i", 0.1639, 0.3691, 0.2343], ["H", "2i", 0.1607, 0.5752, 0.1114], ["H", "2i", 0.2228, 0.6035, 0.3622], ["H", "2i", 0.2968, 0.8593, 0.6728], ["H", "2i", 0.3508, 0.5048, 0.9334], ["H", "2i", 0.3648, 0.9164, 0.9232], ["H", "2i", 0.3388, 0.1118, 0.7052], ["H", "2i", 0.3947, 0.3264, 0.1292], ["H", "2i", 0.4365, 0.7488, 0.0704], ["H", "2i", 0.4724, 0.1997, 0.5263], ["H", "2i", 0.4757, 0.3795, 0.3839], ["Re", "2i", 0.0133, 0.0626, 0.2241], ["Fe", "2i", 0.4807, 0.3968, 0.7357], ["C", "2i", 0.0343, 0.7266, 0.6739], ["C", "2i", 0.0358, 0.3005, 0.2248], ["C", "2i", 0.0495, 0.332, 0.4582], ["C", "2i", 0.0957, 0.7742, 0.889], ["C", "2i", 0.0984, 0.1224, 0.8651], ["C", "2i", 0.1128, 0.9929, 0.3712], ["C", "2i", 0.208, 0.8211, 0.7255], ["C", "2i", 0.2269, 0.048, 0.1716], ["C", "2i", 0.2247, 0.4308, 0.7276], ["C", "2i", 0.2444, 0.8494, 0.8576], ["C", "2i", 0.2713, 0.6476, 0.1823], ["C", "2i", 0.2805, 0.4705, 0.6232], ["C", "2i", 0.3019, 0.6639, 0.3147], ["C", "2i", 0.3529, 0.5124, 0.8392], ["C", "2i", 0.4169, 0.7395, 0.1605], ["C", "2i", 0.4458, 0.5754, 0.6725], ["C", "2i", 0.4648, 0.7669, 0.374], ["C", "2i", 0.464, 0.1865, 0.7208], ["C", "2i", 0.4887, 0.6014, 0.8055], ["O", "2i", 0.1731, 0.2325, 0.9236], ["O", "2i", 0.1715, 0.9554, 0.4632], ["O", "2i", 0.3553, 0.0465, 0.136]], "relaxed_in": "r²SCAN+rVV10", "starting_structure": "a measured one from the Crystallography Open Database"}, "values": {"filled_shells": {"N 2p": {"electrons_per_atom": 3.4, "centre_eV": -4.39, "lower_mark_eV": -9.4, "upper_mark_eV": -1.6}, "H 1s": {"electrons_per_atom": 0.7, "centre_eV": -7.14, "lower_mark_eV": -9.9, "upper_mark_eV": -4.7}, "Re 5d": {"electrons_per_atom": 5.7, "centre_eV": -3.44, "lower_mark_eV": -8.2, "upper_mark_eV": -1.4}, "Fe 3d": {"electrons_per_atom": 6.7, "centre_eV": -0.6, "lower_mark_eV": -3.6, "upper_mark_eV": 0.0}, "C 2p": {"electrons_per_atom": 2.7, "centre_eV": -5.69, "lower_mark_eV": -9.5, "upper_mark_eV": -1.9}, "O 2p": {"electrons_per_atom": 4.5, "centre_eV": -6.84, "lower_mark_eV": -9.6, "upper_mark_eV": -3.3}}, "shares_within_0.3_eV_of_the_valence_band_top_percent": {"Fe 3d": 79, "C 2p": 19, "the rest": 1}, "shares_within_0.3_eV_of_the_conduction_band_bottom_percent": {"C 2p": 57, "N 2p": 19, "Fe 3d": 13, "Re 5d": 3, "O 2p": 1, "H 1s": 1, "the rest": 6}, "shares_of_the_highest_filled_state_percent": {"Fe 3d": 79, "C 2p": 19, "the rest": 1}, "shares_of_the_lowest_empty_state_percent": {"C 2p": 56, "N 2p": 19, "Fe 3d": 14, "Re 5d": 3, "O 2p": 1, "H 1s": 1, "the rest": 6}}, "ground_state": {"method": "r²SCAN+rVV10", "program": "our DFT code", "energy_above_hull_meV_per_atom": 256, "magnetic_order": "none"}, "notes_on_the_results": {"notes": ["The remaining notes are on the crystal's structure and ground state.", "In our tests on crystals of molecules, so narrow a gap in r²SCAN+rVV10 was typically 40 to 50% narrower than HSE06's."]}, "run_times": {"this_property": ["Our DFT code, r²SCAN+rVV10 single point with density of states (78 atoms, 36 k-points, 288-point k-mesh for the density of states): 11 min on 16 vCPUs (Intel Xeon)."]}}